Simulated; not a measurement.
{"formula": "ScPt", "space_group": "Pm-3m", "property": "relaxed structure and ground state", "method": {"name": "rev-vdW-DF2", "program": "VASP 6.6.1", "in_general": "The crystal is relaxed with density functional theory in VASP, a plane-wave PAW code, using rev-vdW-DF2, a nonlocal van der Waals functional, with spin. DFT starts from a learned potential's guess (PET-MAD or PET-OMat) where that lies near the starting structure, and from the starting structure too where the guess goes far. A few collinear magnetic orders are tried wherever a moment survives, and the relaxation keeps the starting symmetry unless such an order lowers it. All this is at 0 K, for perfectly ordered crystals, without zero-point energy, spin–orbit coupling or a Hubbard U. VASP gives the energies, forces and stresses, and our own optimiser moves the atoms and the cell, with the stress corrected for the finite cutoff."}, "values": {"volume_Å3_per_atom": 17.63, "density_g_per_cm3": 11.3, "formation_energy_eV_per_atom": -1.256, "band_gap_eV": 0.0, "magnetic_order": "none"}, "structure": {"cell": {"a": 3.279}, "sites": [["Sc", "1a", 0, 0, 0], ["Pt", "1b", 0.5, 0.5, 0.5]], "relaxed_in": "rev-vdW-DF2", "starting_structure": "a measured one from the Crystallography Open Database", "before_relaxation": {"space_group": "Pm-3m", "cell": {"a": 3.268}, "sites": [["Sc", "1a", 0, 0, 0], ["Pt", "1b", 0.5, 0.5, 0.5]]}}, "measured": ["Measured at an unlisted temperature: a = 3.268 Å (Physical Review, Section A 137, 119, 1965; COD 1523662). The relaxed volume is 1.0% larger."], "notes_on_the_results": {"notes": ["Relaxed ScPt: space group Pm-3m, 2 atoms in the primitive cell, 17.63 Å³ per atom, 11.30 g/cm³", "Neighbours: Sc has 8 Pt at 2.84 Å and 6 Sc at 3.28 Å. Pt has 8 Sc at 2.84 Å and 6 Pt at 3.28 Å.", "Formation energy: −1.256 eV per atom, from hcp Sc (space group P6_3/mmc) and fcc Pt (space group Fm-3m).", "Magnetism: no moments. No lower state came from starting with parallel spins.", "Band gap (rev-vdW-DF2): none, so it is a metal. The density of states at the Fermi level, averaged over about 0.1 eV, is 0.64 per eV per atom."]}, "run_times": {"this_calculation": ["VASP, rev-vdW-DF2 single point, 3 runs (2 atoms, light settings): from 13 s (128 k-points, spin-polarised) to 19 s (1,024 k-points, spin-polarised) on 16 vCPUs, summing to 45 s.", "The learned potential PET-OMat, finite-difference Hessian to precondition DFT's relaxation, 2 runs (2 atoms): 7 to 14 s each on 4 vCPUs.", "VASP, rev-vdW-DF2 relaxation, 2 runs (2 atoms, 3 steps): 34 s (1,372 k-points) and 72 s (3,456 k-points) on 16 vCPUs (AMD EPYC).", "VASP, rev-vdW-DF2 single point with band energies (2 atoms, 1,372 k-points, bands at 140 k-points): 19 s on 16 vCPUs (AMD EPYC).", "Together these used 47 vCPU-minutes."]}}